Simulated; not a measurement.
{"formula": "K2AgVS4", "space_group": "Fddd", "property": "dielectric response", "method": {"name": "r²SCAN perturbation theory for the field, and r²SCAN+rVV10 finite displacements for the vibrations, at 0 K", "program": "dft", "known_error": "In our tests against measurements, in r²SCAN, electronic permittivities under 5, in transition metals' compounds, were typically 10% off (4 crystals), and static ones under 20 were 4% off (85, mostly measured at room temperature)."}, "notes": ["The indices and the reflectance, at normal incidence, hold well below the gap and above the vibrations, and the polarisability is by Clausius and Mossotti's relation. A single permittivity is a mean over directions, and the single index and the reflectance follow from the mean electronic permittivity. The principal indices are listed lowest first, and the birefringence is their spread.", "Tensors have x along a and y in the plane of a and b, and a Born tensor is that of the atom at its site's listed position, with a row for each direction of the field.", "The listed frequencies are harmonic, at Γ and transverse, with each degenerate set given once, and a negative one is imaginary. Stability away from Γ wasn't calculated.", "The remaining notes are on the crystal's structure and ground state.", "r²SCAN+rVV10 puts Cu's and Ag's filled d levels too high, so such a compound's gap is typically 0.6 to 1.1 eV too narrow, and can close."], "caution": "Some of these results are doubtful; see the notes after them.", "values": {"static_permittivity": 7.38, "electronic_permittivity": 4.61, "ionic_permittivity": 2.77, "refractive_index": 2.15, "principal_refractive_indices": [2.0, 2.068, 2.355], "birefringence": 0.355, "reflectance_below_the_gap": 0.133, "electronic_polarisability_Å3_per_formula_unit": 26.4, "static_permittivity_tensor": [[8.7, 0, 0], [0, 7.42, 0], [0, 0, 6.01]], "electronic_permittivity_tensor": [[5.55, 0, 0], [0, 4.28, 0], [0, 0, 4.0]], "born_charges_e": [{"site": "K", "mean": 1.22, "tensor": [[1.1, 0.04, 0], [0.1, 1.33, 0], [0, 0, 1.24]]}, {"site": "Ag", "mean": 0.31, "tensor": [[0.14, 0, 0], [0, 0.38, 0], [0, 0, 0.4]]}, {"site": "V", "mean": 2.34, "tensor": [[3.26, 0, 0], [0, 2.1, 0], [0, 0, 1.66]]}, {"site": "S", "mean": -1.27, "tensor": [[-1.4, 1.0, -0.84], [0.45, -1.29, 0.76], [-0.31, 0.65, -1.13]]}], "infrared_active_frequencies_cm-1": [57, 64, 68, 88, 90, 117, 127, 127, 159, 181, 187, 219, 224, 287, 452, 462, 468], "permittivity_that_each_adds": [0.02, 0.1, 0.26, 0.23, 0.3, 0.08, 0.57, 0.54, 0.18, 0.01, 0.01, 0.02, 0.01, 0.0, 0.24, 0.13, 0.09], "other_optical_frequencies_cm-1": [-19, 34, 40, 43, 57, 92, 98, 115, 116, 119, 126, 132, 132, 165, 181, 191, 193, 194, 220, 228, 268, 268, 289, 405, 408, 456, 472, 484], "highest_polar_longitudinal_frequency_cm-1": 483}, "structure": {"origin_choice": 2, "cell": {"a": 5.765, "b": 12.811, "c": 21.943}, "sites": [["K", "16g", 0.125, 0.125, 0.443], ["Ag", "8a", 0.125, 0.125, 0.125], ["V", "8b", 0.125, 0.125, 0.625], ["S", "32h", 0.0787, 0.2733, 0.9332]], "relaxed_in": "r²SCAN+rVV10", "starting_structure": "a measured one from the Crystallography Open Database"}, "ground_state": {"method": "r²SCAN+rVV10", "program": "dft", "energy_above_hull_meV_per_atom": 0, "magnetic_order": "none"}, "notes_on_the_results": {"notes": ["Of the 2.77 that the ions add to the mean permittivity, 0.57 comes from the vibration at 127 cm⁻¹ (kinetic energy 77% K and 17% S), 0.54 from that at 127 cm⁻¹ (65% K, 21% S and 14% V) and 0.30 from that at 90 cm⁻¹ (73% S and 23% K).", "The lowest optical vibration's kinetic energy is 60% K and 39% S, and the highest one's 51% S and 49% V.", "The lowest frequency is too near zero to tell whether the crystal would distort, since for such a vibration a real one under 21 cm⁻¹ can't be told from an imaginary one.", "The structure's symmetry forbids piezoelectricity."]}, "run_times": {"this_property": ["r²SCAN+rVV10 finite-difference Γ-point phonons with their ground state (16 atoms, 48 k-points): 78 s on 16 vCPUs (AMD EPYC).", "r²SCAN DFPT permittivity and Born charges with their ground state (16 atoms, 48 k-points, further k-points of its own for the field's response): 17 s on 16 vCPUs (Intel Xeon).", "Together these used 25 vCPU-minutes."]}}